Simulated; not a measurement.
{"formula": "C16H13ClO2S", "space_group": "P-1", "property": "point defect", "of": {"defect": "O vacancy", "site": ["O", "2i", 0.3088, 0.6839, 0.301]}, "method": {"name": "r²SCAN+rVV10 supercell at one k-point, searched from several starting structures in PBEsol, corrected for its size, and set against HSE06's band edges", "program": "VASP 6.6.1, with our DFT code for the band edges and the permittivity, and pydefect 0.10.1 for the correction", "known_error": "Seven anion vacancies' levels were 0.6 eV from measured ones on average; formation energies were 0.5 eV off for Schottky and Frenkel pairs, nearly all in halides, and a like calculation of neutral oxygen vacancies was 0.8 eV off."}, "notes": ["The remaining notes are on the crystal's structure and ground state.", "In a crystal of molecules, the gap in r²SCAN+rVV10 was typically 35 to 45% narrower than by G₀W₀ in our tests."], "caution": "Some of these results are doubtful; see the notes after them.", "structure": {"cell": {"a": 8.394, "b": 7.443, "c": 10.994, "alpha": 90, "beta": 96.54, "gamma": 109.34}, "sites": [["C", "2i", -0.0142, 0.245, 0.4682], ["C", "2i", 0.0031, 0.2308, 0.2455], ["C", "2i", 0.0694, 0.8421, 0.8712], ["C", "2i", 0.0867, 0.8325, 0.6537], ["C", "2i", 0.0817, 0.7493, 0.4241], ["C", "2i", 0.0581, 0.3408, 0.6684], ["C", "2i", 0.0757, 0.3859, 0.7936], ["C", "2i", 0.2325, 0.9773, 0.8923], ["C", "2i", 0.248, 0.9718, 0.6743], ["C", "2i", 0.2031, 0.3881, 0.6072], ["C", "2i", 0.2395, 0.4768, 0.8498], ["C", "2i", 0.3101, 0.0487, 1.0197], ["C", "2i", 0.3203, 0.0416, 0.7919], ["C", "2i", 0.3195, 0.0395, 0.3364], ["C", "2i", 0.3662, 0.4789, 0.663], ["C", "2i", 0.3831, 0.5239, 0.7875], ["H", "2i", 0.0332, 0.644, 0.1562], ["H", "2i", -0.0005, 0.2113, 0.0514], ["H", "2i", 0.1266, 0.3418, 0.2593], ["H", "2i", 0.2388, 0.128, 0.0599], ["H", "2i", 0.2201, 1.0181, 0.2597], ["H", "2i", 0.3171, 0.0296, 0.5978], ["H", "2i", 0.3056, 0.1362, 0.4057], ["H", "2i", 0.4415, 0.1421, 1.0218], ["H", "2i", 0.3077, 0.9294, 0.0784], ["H", "2i", 0.4453, 0.1497, 0.8048], ["H", "2i", 0.4457, 0.0936, 0.3066], ["H", "2i", 0.4922, 0.4082, 0.1628], ["H", "2i", 0.5232, 0.4914, 0.3855], ["O", "2i", 0.1598, 0.3288, 0.4867], ["O", "2i", 0.3088, 0.6839, 0.301], ["S", "2i", 0.2987, 0.8122, 0.4026], ["Cl", "2i", 0.268, 0.5378, 1.006]], "relaxed_in": "r²SCAN+rVV10", "starting_structure": "a measured one from the Crystallography Open Database"}, "values": {"host_band_gap_eV": 3.48, "stable_charges": [0], "transition_levels": [], "formation_energy_with_fermi_level_at_valence_band_top_eV": {"0": -1.27}, "formation_energy_with_fermi_level_in_mid_gap_eV": -1.27, "growth_for_these_energies": {"chemical_potentials_from_elements_at_0_K_eV": {"O": -2.63}, "in_equilibrium_with": ["the phases into which the crystal would decompose, in its place", "elemental C", "solid CH₄ from the Materials Project", "solid (H₃O)Cl from the Materials Project", "solid (H₃O)Cl·2H₂O from the Materials Project"]}}, "ground_state": {"method": "r²SCAN+rVV10", "program": "our DFT code", "energy_above_hull_meV_per_atom": 219, "magnetic_order": "none"}, "notes_on_the_results": {"notes": ["Its formation energy is below zero at every Fermi level, so either the crystal takes up this defect in bulk, or a competing phase that would limit it isn't listed.", "Charges from +2 to −2 were calculated, in a supercell of 132 atoms whose images lie 9.2 Å apart. There, at one mean-value k-point, away from Γ, VASP relaxed eight defect structures with PBEsol, and then, with r²SCAN+rVV10, the best at each charge that the defect held. A relaxation stops, often at its first step in the second functional, once it is predicted to gain under 4 meV more in the first or 8 meV in the second, and that gain is counted. One that runs out of steps may have up to 50 meV left. The size correction (after Kumagai and Oba) uses a static permittivity of 2.6 to 4.7 by axis. Of two sites it is on the one that is lowest at a charge of 0, by 2.89 eV in PBEsol. Its other charges were started only there, and on another site its levels may differ.", "Aligned by the mean electrostatic potential, HSE06's valence-band top lies 0.32 eV below r²SCAN+rVV10's, and its conduction-band bottom 0.32 eV above r²SCAN+rVV10's, whose gap is 2.84 eV with the supercell's settings. Unless it is said below, a deep level stays put while those edges move, so its depth changes by that edge's shift.", "The defect is neutral at every Fermi level, with no level in the gap.", "At a charge of 0, its nearest S (at first 1.50 Å away) moves about 0.05 Å inwards.", "By these energies the crystal can't form from Cl₂, H₂ and O₂ at 1000 K and 1 bar (−1.20 eV for Cl, −0.71 eV for H and −1.10 eV for O), so, of the growths that its competing phases allow, the one that needs the least of those gases is taken, whether or not it is the best. These energies put the crystal 219 meV per atom above its competing phases of other formulas, so it is taken as level with them, which narrows the chemical potentials' range or fixes them.", "No growth is in equilibrium with so unstable a crystal. Its own atoms' chemical potentials are on average 0.22 eV higher than those that are used, and one element's may be many times that, which would shift the formation energies, but not the levels.", "HSE06 often makes so wide a gap too narrow, by a few tenths of an eV or, in the widest, by over 2 eV, so levels may lie further from one edge or both than is given, and one just inside the true gap may be missed. The edges' error also passes into the formation energies of charged states, and of those with a shallow or localised carrier.", "The remaining notes are on the crystal's structure and ground state.", "The crystal's relaxation moved far from the starting structure.", "Its volume ends 6% smaller and its cell's b ends 8% shorter than in the measured structure from which it began. The calculation leaves out thermal and zero-point expansion."]}, "run_times": {"this_property": ["Our DFT code, r²SCAN single point, 2 runs (66 atoms): 13 s (18 k-points) and 26 s (60 k-points) on 16 vCPUs (Intel Xeon).", "Our DFT code, r²SCAN single point with band energies, 4 runs (66 atoms): from 11 s (40 k-points, bands at 4 k-points) to 43 s (18 k-points, bands at 96 k-points) on 16 vCPUs, summing to 91 s.", "Our DFT code, HSE06 single point with band energies (66 atoms, 18 k-points, bands at 2 k-points): 4.5 min on 32 vCPUs (Intel Xeon).", "Our DFT code, r²SCAN DFPT Γ-point phonons, permittivity and Born charges with their ground state (66 atoms, 24 k-points, further k-points of its own for the field's response): 3.0 min on 16 vCPUs (AMD EPYC).", "pydefect, finite-size charge corrections, 6 runs: 3 to 4 s each on 4 vCPUs (AMD EPYC), summing to 21 s.", "Its runs, timed or not, include those on the perfect crystal, and any on an element, but not those behind its hull of competing phases."]}}